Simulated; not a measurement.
{"formula": "Sr2Co(SeO3)2Cl2", "space_group": "P2_1/c", "property": "orbital make-up of the electronic states", "method": {"name": "r²SCAN+U (U = 2.3 eV on Co), with Löwdin's projections of the states", "program": "our DFT code", "known_error": "In our tests on eleven compounds of Cr to Ni, VASP's U, which acts on other orbitals than our DFT code's, gave the d states 1 to 9 points more of the valence edge, in one made the lowest empty state another band's, and moved the d states' centre up by up to 0.4 eV and the anion's p down by up to 0.6 in the five where those were compared, while another choice of orbitals often changes a share by 10 to 60% of itself."}, "notes": ["Our DFT code projects the states on free atoms' orbitals, made orthogonal by Löwdin's method, and our own script averages over energy, so counts and shares are approximate.", "A shell's centre is the mean energy of the middle 80% of its filled states, over all its element's atoms, and its marks are the means around their 10% and 90% points. Its count includes its share of the bonds, so a formally empty shell has one too.", "What a shell has below the lowest energy that is counted, as in the 2s bands of N, O and F, is left out, so its count can be short.", "Energies are from the valence-band top, and states are counted down to −12 eV. A shell may have gaps between its marks, so its centre is a mean and needn't be a level. Weight in a distant band can pull a mark far out, and the centre too.", "The U lowers the filled states of the shell that it acts on and raises the empty ones, so these figures depend on its size.", "The shares of the highest filled and the lowest empty state are means over any states that are degenerate with them. Those within 0.3 eV can differ, since a flatter band nearby can outweigh that state.", "The rest of the states lies in shells that aren't named, such as most elements' outer s, or in no orbital, as between the atoms. Most metals' empty p shells aren't projected on, so their neighbours' counts and shares take in part of that weight.", "The empty d shell of Sr is projected on for the shares, and not for the counts.", "The d shell of Sr is wide enough to take in part of the neighbours' states, so its weight in the filled states can be too high.", "These states are calculated without spin–orbit coupling, which would split Se 4p.", "The remaining notes are on the crystal's structure and ground state.", "In our tests on oxides, the gap in r²SCAN with a U missed measured ones by 0.5 eV on average, and was about as often too wide as too narrow.", "r²SCAN+U can choose the wrong magnetic order, or give one to a crystal that really has none."], "caution": "The crystal's structure or ground state is in some doubt; see the notes after the results.", "values": {"filled_shells": {"Co 3d": {"electrons_per_atom": 7.2, "centre_eV": -2.35, "lower_mark_eV": -4.7, "upper_mark_eV": -0.2}, "Se 4p": {"electrons_per_atom": 2.1, "centre_eV": -5.05, "lower_mark_eV": -6.4, "upper_mark_eV": -1.4}, "Cl 3p": {"electrons_per_atom": 5.7, "centre_eV": -1.6, "lower_mark_eV": -3.1, "upper_mark_eV": -0.4}, "O 2p": {"electrons_per_atom": 5.0, "centre_eV": -2.9, "lower_mark_eV": -6.0, "upper_mark_eV": -0.8}}, "shares_within_0.3_eV_of_the_valence_band_top_percent": {"Co 3d": 43, "O 2p": 30, "Cl 3p": 21, "Se 4p": 2, "Sr 4d": 1, "the rest": 3}, "shares_within_0.3_eV_of_the_conduction_band_bottom_percent": {"Co 3d": 94, "O 2p": 3, "Se 4p": 1, "the rest": 1}, "shares_of_the_highest_filled_state_percent": {"Co 3d": 44, "O 2p": 25, "Cl 3p": 23, "Se 4p": 4, "Sr 4d": 1, "the rest": 3}, "shares_of_the_lowest_empty_state_percent": {"Co 3d": 93, "O 2p": 3, "Se 4p": 2, "Sr 4d": 1, "the rest": 1}}, "structure": {"cell": {"a": 5.371, "b": 6.45, "c": 13.211, "beta": 111.27}, "sites": [["Sr", "4e", 0.2817, 0.201, 0.7666], ["Co", "2a", 0, 0, 0], ["Se", "4e", 0.42, 0.7383, 0.9252], ["Cl", "4e", 0.064, 0.6709, 0.107], ["O", "4e", 0.1261, 0.6235, 0.3794], ["O", "4e", 0.3795, 0.573, 0.8227], ["O", "4e", 0.3838, 0.0785, 0.106]], "relaxed_in": "r²SCAN+U (U = 2.3 eV on Co)", "starting_structure": "a calculated one from the Materials Project"}, "ground_state": {"method": "r²SCAN+U", "program": "our DFT code", "energy_above_hull_meV_per_atom": 0, "magnetic_order": "antiferromagnetic"}, "notes_on_the_results": {"notes": ["The remaining notes are on the crystal's structure and ground state.", "The electrons with a U may settle in several states, and this is the lowest that a search found in this cell."]}, "run_times": {"this_property": ["Our DFT code, r²SCAN+U single point with density of states, 2 runs (52 atoms, 36 k-points, 270-point k-mesh for the density of states, spin-polarised): 5.9 min each on 16 vCPUs (AMD EPYC).", "Of these, the runs added for the analysis of the shells (methods run: r²SCAN+U) used 95 vCPU-minutes.", "Of these, the runs added for the analysis of the band edges (methods run: r²SCAN+U) used 94 vCPU-minutes.", "A calculation may also rest on runs that weren't added for it."]}}